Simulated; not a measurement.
{"formula": "CdIn4P4Se", "space_group": "R3m", "property": "point defect", "of": {"defect": "V on In's site", "site": ["In", "3a", 0, 0, 0.7967]}, "method": {"name": "HSE06 supercell at one k-point, with the atoms held where r²SCAN+rVV10 left them after a search in PBEsol, and corrected for its size", "program": "VASP 6.6.1, with our DFT code for the band gap and the permittivities, and pydefect 0.10.1 for the correction", "known_error": "Twelve levels of V to Ni in five semiconductors, none an oxide or halide, lay 0.2 eV too near the valence band on average and up to 0.75."}, "notes": ["Charges from +2 to −2 were calculated, in a supercell of 70 atoms whose images lie 11.1 Å apart. There, at one mean-value k-point, away from Γ, VASP relaxed 29 defect structures with PBEsol, and then, with r²SCAN+rVV10, the best at each charge that the defect held. A relaxation stops, often at its first step in the second functional, once it is predicted to gain under 4 meV more in the first or 8 meV in the second, and that gain is counted. One that runs out of steps may have up to 50 meV left. The size correction (after Kumagai and Oba) uses a static permittivity of 12.1 to 12.2 by axis. Of three sites it is on the one that is lowest at a charge of +2, by 0.26 and 0.26 eV in PBEsol. Its other charges were started only there, and on another site its levels may differ. Of the four sites that In has, only three were calculated.", "VASP then ran HSE06 on four of the defect's structures and on the perfect cell, with the atoms held. Those are the states that were stable in r²SCAN or might become so, with any other spin that lay lowest in PBEsol but that neither of the two could hold, and the hybrid hasn't tested any other charge. The valence-band top is the perfect cell's highest level, moved by r²SCAN's step from its k-point to the true top, and the gap of 1.2 eV is HSE06's by our DFT code.", "Where V has a partly filled d or f shell, its levels are less sure, since its structures and spins come from semilocal functionals, and a hybrid too can misplace such a shell.", "Only the nearest neighbours are listed, so longer bonds may be left out."], "caution": "The crystal's structure or ground state is in some doubt; see the notes after the results.", "structure": {"cell": {"a": 4.178, "c": 51.618}, "sites": [["Cd", "3a", 0, 0, 0], ["In", "3a", 0, 0, 0.1957], ["In", "3a", 0, 0, 0.3977], ["In", "3a", 0, 0, 0.5945], ["In", "3a", 0, 0, 0.7967], ["P", "3a", 0, 0, 0.0484], ["P", "3a", 0, 0, 0.2455], ["P", "3a", 0, 0, 0.4475], ["P", "3a", 0, 0, 0.8464], ["Se", "3a", 0, 0, 0.645]], "relaxed_in": "r²SCAN+rVV10", "starting_structure": "a calculated one, made by putting other elements into a structure from the Materials Project or the Crystallography Open Database and relaxing it with the learned potential PET-OMat"}, "values": {"host_band_gap_eV": 1.25, "stable_charges": [0], "transition_levels": []}, "ground_state": {"method": "r²SCAN+rVV10", "program": "our DFT code", "energy_above_hull_meV_per_atom": 11, "magnetic_order": "none"}, "notes_on_the_results": {"notes": ["The defect is neutral at every Fermi level, with no level found in the gap. No positive state was found to be stable in the gap (though the crossing (+1/0) lies only 0.16 eV inside the valence band). No negative state was found to be stable in the gap (though the crossing (0/−1) lies only 0.30 eV inside the conduction band).", "Counting from the valence-band top, the study from r²SCAN+rVV10's energies, in the same gap, has (+1/0) at 0.08 eV.", "At a charge of 0, with two unpaired electrons and 88% of the atoms' spin on one V, it has 4 P at 2.40 Å, where In had 4 P at 2.55 Å.", "The remaining notes are on the crystal's structure and ground state.", "At its size, the gap in r²SCAN+rVV10 is typically 20 to 40% too narrow, by our tests, and can be under half the real one."]}, "run_times": {"this_property": ["Our DFT code, r²SCAN single point, 2 runs (10 atoms): 10 s (49 k-points) and 15 s (196 k-points) on 4 vCPUs.", "Our DFT code, r²SCAN single point with band energies, 2 runs (10 atoms, 121 k-points): 14 s (bands at 3 k-points) and 24 s (bands at 72 k-points) on 4 vCPUs (AMD EPYC).", "Our DFT code, HSE06 single point with band energies (10 atoms, 100 k-points, bands at 1 k-point): 2.1 min on 16 vCPUs (AMD EPYC).", "Our DFT code, r²SCAN single point with band energies (10 atoms, 100 k-points, bands at 4 k-points): 13 s on 4 vCPUs (AMD EPYC).", "Our DFT code, r²SCAN DFPT Γ-point phonons, permittivity and Born charges with their ground state (10 atoms, 121 k-points, 484-point k-mesh for the density and further k-points of its own for the field's response): 2.1 min on 16 vCPUs (AMD EPYC).", "pydefect, finite-size charge corrections, 29 runs: 2 to 4 s each on 4 vCPUs (AMD EPYC), summing to 77 s.", "Its runs, timed or not, include those on the perfect crystal, and the semilocal search for the defect's structures."]}}